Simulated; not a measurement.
{"material": "Bi(0001) on LaPO₄(010) (monazite structure)", "family": "metal films on oxides and halides", "design": {"metal": "Bi(0001)", "substrate": "LaPO4(010)"}, "interface": "Bi(0001) on LaPO₄(010) (monazite structure)", "metal_structure": "α-arsenic", "model": "A clean film on a clean face, at 0 K. It is strained to a common cell with at least six of its atoms to a layer, and never to a smaller one or a multiple of that, even where the two lattices match, so it usually meets the face at many different sites. The work of adhesion is the work to part them, or twice the metal's surface energy if that is less. The contact angle follows from it by the Young–Dupré equation.", "method": "r²SCAN+rVV10 with PAW at 450 eV, in the DFT code. The learned potential PET-MAD searched for the face's reconstruction and the film's placing, and DFT relaxed the lowest that it found, with the ceramic's lower half held and the film's outer layers rigid. There is no dipole correction. Each material's crystal and surface energy, and an insulator's band edges, were calculated once beforehand, and aren't among this design's timed runs.", "check_against_measurements": {"summary": "The work of adhesion was compared with published wetting, mostly read at second hand (Harding 1970, Ogino 1973, Li 1992, Gladkikh 2015, and others). Nearly all is of liquid drops, whose works were divided by 0.78, the median ratio of the liquids' measured tensions to the calculated surface energies. On 46 pairs, changes were 0.73 J/m² off, against 0.84 for predicting none, but changes of substrate alone were no better than predicting none, and Fe, Co and Ni on silica came out about 1 J/m² too low. So the least change is supported only for a change of metal. A single contact angle, fitted to all pairs, does better, at 0.60. Pairs that reacted in the laboratory were left out, though some are allowed here, such as Ti on MgO. The angle was not scored, and the height and the barrier are unchecked. Three pairs that were found later, on Y₂O₃ and BaTiO₃, were missed by 0.4 to 0.6 J/m², and leave those figures nearly as they are. Only 16 of the listed crystals were compared, so the rest are unchecked, as are films of Sb, Bi and compounds.", "properties": {"work of adhesion": {"bar": "missed, with an error in a change of 0.73 J/m² where at most 0.45 was allowed, and 73% of signs right where 80% were needed", "least_change_taken_as_resolved": "0.8 J/m²"}}, "failed": {"a work of adhesion's change between two substrates": "an error in a change of 0.68 J/m², against a bar of 0.45 and 0.60 for predicting no change"}}, "warnings": ["There is no spin–orbit coupling, which weakens the bonds of metallic bismuth, and lowers the conduction edge of a compound of lead or bismuth."], "work_of_adhesion_J_per_m2": 0.29, "work_to_part_J_per_m2": 0.29, "work_to_part_before_sides_relax_J_per_m2": 0.3, "work_to_part_by_PET_MAD_J_per_m2": 0.12, "given_back_as_sides_relax_J_per_m2": {"film": 0.0, "ceramic": 0.01}, "contact_angle_degrees": 94, "metal_surface_energy_J_per_m2": 0.31, "ceramic_surface_energy_mean_of_both_faces_J_per_m2": 0.8, "first_layer_above_highest_ceramic_atom_angstrom": 2.41, "first_layer_to_nearest_ceramic_atom": {"Bi–O": {"least_angstrom": 3.14, "mean_angstrom": 3.47, "film_atoms": 7, "film_atoms_near_the_least": 4, "near_means_within_angstrom": 0.35}, "Bi–La": {"least_angstrom": 3.66, "mean_angstrom": 4.31, "film_atoms": 7, "film_atoms_near_the_least": 3, "near_means_within_angstrom": 0.35}, "Bi–P": {"least_angstrom": 3.78, "mean_angstrom": 4.32, "film_atoms": 7, "film_atoms_near_the_least": 3, "near_means_within_angstrom": 0.35}}, "in_the_top_angstrom_of_a_cell_of_the_bare_face": "2 O and 1 P", "area_angstrom2": 129.4, "film_principal_strains": [0.0655, -0.02], "angle_as_laid_between_film_shortest_in_plane_bond_and_face_shortest_repeat_degrees": 24.3, "k_mesh": [3, 2, 1], "electron_barrier_with_HSE06_edges_eV": 3.81, "ceramic_HSE06_gap_on_its_mesh_eV": 7.56, "barrier_range_over_the_middle_atoms_eV": 0.25, "barrier_definition": "The bulk's HSE06 conduction edge, lined up on the electrostatic potential at the slab's middle atoms, less the slab's r²SCAN+rVV10 Fermi level. The range is the span of those atoms' line-ups. That span is between single sites of a thin, relaxed slab, and isn't the mean's error. In 173 test designs the innermost atoms alone moved the mean by at most about 0.25 eV.", "bulk_HSE06_and_r2SCAN_edges_seconds_on_16_CPUs": 391, "crystals": ["LaPO₄ is indexed in P21/c, with a = 6.492 Å, b = 7.067 Å, c = 8.277 Å, β = 126.6°, as DFT relaxed it. It started from the Crystallography Open Database's entry 9001647, which PET-MAD relaxed first.", "Bi is indexed in R-3m, with a = 4.521 Å, c = 12.034 Å, as DFT relaxed it. It started from the Crystallography Open Database's entry 9009658, which PET-MAD relaxed first."], "structure_relaxed_by_PET_MAD": {"cell_angstrom": [[-8.277, 0.0, 0.0], [3.346, -15.628, 0.0], [0.0, 0.0, 37.024]], "elements": ["O", "O", "O", "O", "O", "O", "La", "La", "La", "P", "P", "P", "O", "O", "O", "O", "O", "O", "O", "O", "O", "O", "O", "O", "P", "P", "P", "La", "La", "La", "O", "O", "O", "O", "O", "O", "O", "O", "O", "O", "O", "O", "La", "La", "La", "P", "P", "P", "O", "O", "O", "O", "O", "O", "O", "O", "O", "O", "O", "O", "P", "P", "P", "La", "La", "La", "O", "O", "O", "O", "O", "O", "O", "O", "O", "O", "O", "O", "La", "La", "La", "P", "P", "P", "O", "O", "O", "O", "O", "O", "O", "O", "O", "O", "O", "O", "P", "P", "P", "La", "La", "La", "O", "O", "O", "O", "O", "O", "O", "O", "O", "O", "O", "O", "La", "La", "La", "P", "P", "P", "O", "O", "O", "O", "O", "O", "O", "O", "O", "O", "O", "O", "P", "P", "P", "La", "La", "La", "O", "O", "O", "O", "O", "O", "Bi", "Bi", "Bi", "Bi", "Bi", "Bi", "Bi", "Bi", "Bi", "Bi", "Bi", "Bi", "Bi", "Bi", "Bi", "Bi", "Bi", "Bi", "Bi", "Bi", "Bi", "Bi", "Bi", "Bi", "Bi", "Bi", "Bi", "Bi", "Bi", "Bi", "Bi", "Bi", "Bi", "Bi", "Bi", "Bi", "Bi", "Bi", "Bi", "Bi", "Bi", "Bi"], "positions_angstrom": [[2.139, -10.893, 5.5], [-5.61, -0.474, 5.5], [-1.736, -5.684, 5.5], [-3.746, -11.709, 6.146], [-3.218, -1.29, 6.146], [0.657, -6.499, 6.146], [1.017, -9.073, 6.584], [-3.385, -14.283, 6.584], [-2.857, -3.864, 6.584], [-5.252, -11.661, 6.48], [-4.724, -1.242, 6.48], [-0.849, -6.452, 6.48], [-0.908, -10.659, 6.805], [-0.38, -0.24, 6.805], [-4.782, -5.45, 6.805], [2.608, -13.147, 6.654], [-5.141, -2.728, 6.654], [-1.267, -7.938, 6.654], [-5.122, -8.014, 6.962], [-1.248, -13.224, 6.962], [-0.72, -2.805, 6.962], [-5.329, -10.836, 7.815], [-4.801, -0.417, 7.815], [-0.926, -5.627, 7.815], [-4.79, -6.699, 7.71], [-0.916, -11.908, 7.71], [-0.388, -1.489, 7.71], [-3.034, -9.479, 7.718], [0.841, -14.689, 7.718], [-6.908, -4.27, 7.718], [-3.403, -6.979, 8.296], [0.472, -12.188, 8.296], [-7.277, -1.769, 8.296], [-1.974, -11.581, 8.793], [-1.446, -1.162, 8.793], [-5.848, -6.371, 8.793], [0.838, -9.247, 8.957], [-3.564, -14.457, 8.957], [-3.036, -4.038, 8.957], [2.296, -13.91, 9.569], [-5.453, -3.491, 9.569], [-1.579, -8.7, 9.569], [1.954, -11.283, 10.035], [-5.795, -0.864, 10.035], [-1.92, -6.073, 10.035], [-4.528, -13.967, 10.058], [-4.0, -3.548, 10.058], [-0.125, -8.757, 10.058], [-4.081, -9.74, 10.044], [-0.207, -14.95, 10.044], [0.321, -4.531, 10.044], [-4.185, -12.543, 10.494], [-3.657, -2.124, 10.494], [0.218, -7.334, 10.494], [-3.864, -7.331, 10.982], [0.01, -12.54, 10.982], [-7.739, -2.122, 10.982], [-0.02, -9.798, 11.201], [-4.422, -15.007, 11.201], [-3.894, -4.588, 11.201], [-4.237, -8.786, 11.26], [-0.362, -13.996, 11.26], [0.166, -3.577, 11.26], [-2.177, -11.353, 11.27], [-1.649, -0.934, 11.27], [-6.051, -6.144, 11.27], [-5.743, -8.741, 11.612], [-1.868, -13.95, 11.612], [-1.34, -3.531, 11.612], [-3.351, -9.386, 12.364], [0.523, -14.596, 12.364], [-7.226, -4.177, 12.364], [2.295, -11.452, 12.478], [-5.454, -1.033, 12.478], [-1.58, -6.242, 12.478], [-3.594, -12.094, 13.242], [-3.066, -1.675, 13.24], [0.809, -6.889, 13.238], [1.117, -9.489, 13.582], [-3.284, -14.697, 13.578], [-2.757, -4.276, 13.574], [-5.099, -12.044, 13.588], [-4.57, -1.623, 13.588], [-0.696, -6.837, 13.585], [-1.042, -11.032, 13.663], [-0.512, -0.614, 13.652], [-4.915, -5.825, 13.656], [2.802, -13.497, 13.868], [-4.945, -3.076, 13.872], [-1.072, -8.288, 13.872], [-5.156, -8.286, 14.365], [-1.276, -13.493, 14.37], [-0.75, -3.074, 14.363], [-5.256, -11.09, 14.805], [-4.725, -0.668, 14.803], [-0.85, -5.88, 14.8], [-4.811, -6.863, 14.801], [-0.937, -12.07, 14.809], [-0.404, -1.652, 14.797], [-3.017, -9.556, 14.824], [0.864, -14.762, 14.815], [-6.887, -4.347, 14.815], [-3.352, -6.931, 15.275], [0.518, -12.128, 15.292], [-7.224, -1.712, 15.274], [-1.9, -11.58, 15.907], [-1.36, -1.156, 15.899], [-5.763, -6.369, 15.905], [0.906, -9.266, 16.087], [-3.514, -14.476, 16.067], [-2.983, -4.063, 16.063], [2.33, -13.832, 16.555], [-5.42, -3.441, 16.562], [-1.534, -8.645, 16.56], [1.96, -11.357, 17.157], [-5.795, -0.948, 17.149], [-1.914, -6.155, 17.12], [-4.564, -14.128, 17.15], [-4.032, -3.72, 17.151], [-0.153, -8.927, 17.167], [-4.003, -10.012, 17.074], [-0.081, -15.248, 17.064], [0.391, -4.795, 17.044], [-4.231, -12.816, 17.9], [-3.701, -2.401, 17.889], [0.172, -7.611, 17.913], [-3.676, -7.687, 18.199], [0.161, -12.924, 18.215], [-7.574, -2.468, 18.181], [-0.179, -10.175, 18.074], [-4.598, -15.373, 18.058], [-4.045, -4.962, 18.064], [-4.102, -9.164, 18.391], [-0.263, -14.405, 18.372], [0.281, -3.948, 18.357], [-2.096, -11.764, 18.308], [-1.576, -1.314, 18.287], [-5.961, -6.535, 18.314], [-5.611, -9.118, 18.714], [-1.788, -14.384, 18.61], [-1.236, -3.9, 18.659], [-3.233, -9.913, 19.409], [0.546, -15.159, 19.432], [-7.145, -4.695, 19.386], [-1.062, -4.238, 21.869], [-5.11, -2.01, 21.726], [-1.324, -8.707, 21.79], [-5.326, -6.471, 21.909], [-1.529, -13.105, 21.825], [-5.549, -10.927, 21.754], [2.533, -15.437, 21.816], [-2.568, -6.451, 23.401], [-6.612, -4.137, 23.375], [-2.862, -10.85, 23.363], [1.391, -8.713, 23.347], [-3.009, -15.376, 23.32], [1.232, -13.12, 23.314], [-2.421, -1.958, 23.355], [-4.1, -4.086, 25.9], [0.151, -1.854, 25.9], [-4.327, -8.551, 25.9], [-0.075, -6.319, 25.9], [-4.553, -13.017, 25.9], [-0.301, -10.784, 25.9], [-0.528, -15.249, 25.9], [-1.341, -4.086, 27.513], [-5.367, -1.854, 27.513], [-1.568, -8.551, 27.513], [-5.593, -6.319, 27.513], [-1.794, -13.017, 27.513], [-5.819, -10.784, 27.513], [2.231, -15.249, 27.513], [-2.834, -6.319, 29.911], [-6.859, -4.086, 29.911], [-3.06, -10.784, 29.911], [1.191, -8.551, 29.911], [-3.287, -15.249, 29.911], [0.965, -13.017, 29.911], [-2.608, -1.854, 29.911], [-4.1, -4.086, 31.524], [0.151, -1.854, 31.524], [-4.327, -8.551, 31.524], [-0.075, -6.319, 31.524], [-4.553, -13.017, 31.524], [-0.301, -10.784, 31.524], [-0.528, -15.249, 31.524]]}, "structure_relaxed_by_DFT": {"cell_angstrom": [[-8.277, 0.0, 0.0], [3.346, -15.628, 0.0], [0.0, 0.0, 37.024]], "elements": ["O", "O", "O", "O", "O", "O", "La", "La", "La", "P", "P", "P", "O", "O", "O", "O", "O", "O", "O", "O", "O", "O", "O", "O", "P", "P", "P", "La", "La", "La", "O", "O", "O", "O", "O", "O", "O", "O", "O", "O", "O", "O", "La", "La", "La", "P", "P", "P", "O", "O", "O", "O", "O", "O", "O", "O", "O", "O", "O", "O", "P", "P", "P", "La", "La", "La", "O", "O", "O", "O", "O", "O", "O", "O", "O", "O", "O", "O", "La", "La", "La", "P", "P", "P", "O", "O", "O", "O", "O", "O", "O", "O", "O", "O", "O", "O", "P", "P", "P", "La", "La", "La", "O", "O", "O", "O", "O", "O", "O", "O", "O", "O", "O", "O", "La", "La", "La", "P", "P", "P", "O", "O", "O", "O", "O", "O", "O", "O", "O", "O", "O", "O", "P", "P", "P", "La", "La", "La", "O", "O", "O", "O", "O", "O", "Bi", "Bi", "Bi", "Bi", "Bi", "Bi", "Bi", "Bi", "Bi", "Bi", "Bi", "Bi", "Bi", "Bi", "Bi", "Bi", "Bi", "Bi", "Bi", "Bi", "Bi", "Bi", "Bi", "Bi", "Bi", "Bi", "Bi", "Bi", "Bi", "Bi", "Bi", "Bi", "Bi", "Bi", "Bi", "Bi", "Bi", "Bi", "Bi", "Bi", "Bi", "Bi"], "positions_angstrom": [[2.139, -10.893, 5.5], [-5.61, -0.474, 5.5], [-1.736, -5.684, 5.5], [-3.746, -11.709, 6.146], [-3.218, -1.29, 6.146], [0.657, -6.499, 6.146], [1.017, -9.073, 6.584], [-3.385, -14.283, 6.584], [-2.857, -3.864, 6.584], [-5.252, -11.661, 6.48], [-4.724, -1.242, 6.48], [-0.849, -6.452, 6.48], [-0.908, -10.659, 6.805], [-0.38, -0.24, 6.805], [-4.782, -5.45, 6.805], [2.608, -13.147, 6.654], [-5.141, -2.728, 6.654], [-1.267, -7.938, 6.654], [-5.122, -8.014, 6.962], [-1.248, -13.224, 6.962], [-0.72, -2.805, 6.962], [-5.329, -10.836, 7.815], [-4.801, -0.417, 7.815], [-0.926, -5.627, 7.815], [-4.79, -6.699, 7.71], [-0.916, -11.908, 7.71], [-0.388, -1.489, 7.71], [-3.034, -9.479, 7.718], [0.841, -14.689, 7.718], [-6.908, -4.27, 7.718], [-3.403, -6.979, 8.296], [0.472, -12.188, 8.296], [-7.277, -1.769, 8.296], [-1.974, -11.581, 8.793], [-1.446, -1.162, 8.793], [-5.848, -6.371, 8.793], [0.838, -9.247, 8.957], [-3.564, -14.457, 8.957], [-3.036, -4.038, 8.957], [2.296, -13.91, 9.569], [-5.453, -3.491, 9.569], [-1.579, -8.7, 9.569], [1.954, -11.283, 10.035], [-5.795, -0.864, 10.035], [-1.92, -6.073, 10.035], [-4.528, -13.967, 10.058], [-4.0, -3.548, 10.058], [-0.125, -8.757, 10.058], [-4.081, -9.74, 10.044], [-0.207, -14.95, 10.044], [0.321, -4.531, 10.044], [-4.185, -12.543, 10.494], [-3.657, -2.124, 10.494], [0.218, -7.334, 10.494], [-3.864, -7.331, 10.982], [0.01, -12.54, 10.982], [-7.739, -2.122, 10.982], [-0.02, -9.798, 11.201], [-4.422, -15.007, 11.201], [-3.894, -4.588, 11.201], [-4.237, -8.786, 11.26], [-0.362, -13.996, 11.26], [0.166, -3.577, 11.26], [-2.177, -11.353, 11.27], [-1.649, -0.934, 11.27], [-6.051, -6.144, 11.27], [-5.743, -8.741, 11.612], [-1.868, -13.95, 11.612], [-1.34, -3.531, 11.612], [-3.351, -9.386, 12.364], [0.523, -14.596, 12.364], [-7.226, -4.177, 12.364], [2.295, -11.452, 12.478], [-5.454, -1.033, 12.478], [-1.58, -6.242, 12.478], [-3.594, -12.095, 13.236], [-3.065, -1.677, 13.234], [0.808, -6.889, 13.235], [1.115, -9.485, 13.582], [-3.286, -14.694, 13.578], [-2.758, -4.274, 13.577], [-5.1, -12.048, 13.587], [-4.571, -1.629, 13.586], [-0.698, -6.841, 13.586], [-1.045, -11.039, 13.658], [-0.516, -0.62, 13.649], [-4.914, -5.834, 13.65], [2.804, -13.503, 13.867], [-4.944, -3.084, 13.87], [-1.071, -8.295, 13.87], [-5.16, -8.294, 14.365], [-1.283, -13.501, 14.369], [-0.756, -3.082, 14.362], [-5.26, -11.093, 14.802], [-4.729, -0.672, 14.8], [-0.856, -5.884, 14.8], [-4.815, -6.87, 14.798], [-0.943, -12.077, 14.805], [-0.41, -1.658, 14.796], [-3.017, -9.555, 14.818], [0.863, -14.762, 14.81], [-6.886, -4.345, 14.81], [-3.358, -6.936, 15.28], [0.513, -12.136, 15.289], [-7.229, -1.719, 15.273], [-1.902, -11.585, 15.907], [-1.364, -1.162, 15.9], [-5.769, -6.373, 15.9], [0.896, -9.262, 16.073], [-3.522, -14.467, 16.051], [-2.987, -4.055, 16.052], [2.323, -13.834, 16.559], [-5.424, -3.44, 16.566], [-1.544, -8.647, 16.566], [1.953, -11.357, 17.142], [-5.798, -0.938, 17.134], [-1.92, -6.15, 17.126], [-4.565, -14.126, 17.141], [-4.032, -3.716, 17.144], [-0.157, -8.923, 17.157], [-4.015, -9.997, 17.056], [-0.096, -15.23, 17.042], [0.391, -4.783, 17.029], [-4.228, -12.811, 17.89], [-3.697, -2.394, 17.881], [0.173, -7.603, 17.899], [-3.68, -7.677, 18.196], [0.159, -12.907, 18.202], [-7.572, -2.455, 18.175], [-0.169, -10.167, 18.072], [-4.587, -15.368, 18.052], [-4.034, -4.955, 18.062], [-4.11, -9.156, 18.374], [-0.262, -14.393, 18.353], [0.289, -3.94, 18.341], [-2.099, -11.757, 18.307], [-1.577, -1.316, 18.293], [-5.963, -6.533, 18.309], [-5.618, -9.106, 18.702], [-1.785, -14.371, 18.607], [-1.227, -3.895, 18.652], [-3.246, -9.913, 19.388], [0.557, -15.149, 19.4], [-7.135, -4.687, 19.366], [-1.086, -4.222, 21.852], [-5.124, -1.98, 21.734], [-1.318, -8.673, 21.758], [-5.333, -6.448, 21.913], [-1.536, -13.092, 21.845], [-5.56, -10.912, 21.746], [2.537, -15.393, 21.821], [-2.588, -6.435, 23.422], [-6.626, -4.118, 23.393], [-2.863, -10.82, 23.377], [1.383, -8.683, 23.367], [-3.023, -15.345, 23.366], [1.219, -13.088, 23.354], [-2.427, -1.93, 23.372], [-4.08, -4.099, 25.82], [0.172, -1.867, 25.82], [-4.306, -8.565, 25.82], [-0.054, -6.332, 25.82], [-4.532, -13.03, 25.82], [-0.281, -10.797, 25.82], [-0.507, -15.262, 25.82], [-1.32, -4.099, 27.433], [-5.346, -1.867, 27.433], [-1.547, -8.565, 27.433], [-5.572, -6.332, 27.433], [-1.773, -13.03, 27.433], [-5.798, -10.797, 27.433], [2.252, -15.262, 27.433], [-2.813, -6.332, 29.832], [-6.838, -4.099, 29.832], [-3.04, -10.797, 29.832], [1.212, -8.565, 29.832], [-3.266, -15.262, 29.832], [0.986, -13.03, 29.832], [-2.587, -1.867, 29.832], [-4.08, -4.099, 31.444], [0.172, -1.867, 31.444], [-4.306, -8.565, 31.444], [-0.054, -6.332, 31.444], [-4.532, -13.03, 31.444], [-0.281, -10.797, 31.444], [-0.507, -15.262, 31.444]]}, "run_times": ["search of a film's placings with PET-MAD (186 atoms): 121 s on 16 vCPUs (Intel Xeon).", "r²SCAN+rVV10 relaxation of a slab, 5 runs (42 to 186 atoms): 33 to 608 s each on 16 vCPUs (AMD EPYC, Intel Xeon).", "r²SCAN+rVV10 levels of a slab (186 atoms): 193 s on 16 vCPUs (Intel Xeon)."]}